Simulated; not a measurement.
{"formula": "C9H20N2O4", "space_group": "Cmc2_1", "property": "orbital make-up of the electronic states", "method": {"name": "r²SCAN+rVV10, with Löwdin's projections of the states", "program": "our DFT code", "known_error": "In our tests on 61 crystals, our DFT code and VASP agreed within 0.05 eV on a centre and 1 point on a share nine times in ten, but another choice of orbitals often changes a share by 10 to 60% of itself, and typically moves a centre by 0.1 eV, or by 0.3 for an early metal's d and 0.7 for a metal's p."}, "notes": ["Our DFT code projects the states on free atoms' orbitals, made orthogonal by Löwdin's method, and our own script averages over energy, so counts and shares are approximate.", "A shell's centre is the mean energy of the middle 80% of its filled states, over all its element's atoms, and its marks are the means around their 10% and 90% points. Its count includes its share of the bonds, so a formally empty shell has one too.", "Energies are from the valence-band top, and states are counted down to −12 eV. A shell may have gaps between its marks, so its centre is a mean and needn't be a level. Weight in a distant band can pull a mark far out, and the centre too.", "The shares of the highest filled and the lowest empty state are means over any states that are degenerate with them. Those within 0.3 eV can differ, since a flatter band nearby can outweigh that state.", "The rest of the states lies in shells that aren't named, such as most elements' outer s, or in no orbital, as between the atoms.", "The remaining notes are on the crystal's structure and ground state.", "In a crystal of molecules, the gap in r²SCAN+rVV10 was typically 35 to 45% narrower than by G₀W₀ in our tests."], "caution": "Some of these results are doubtful; see the notes after them.", "values": {"filled_shells": {"C 2p": {"electrons_per_atom": 3.0, "centre_eV": -4.26, "lower_mark_eV": -8.1, "upper_mark_eV": -2.1}, "H 1s": {"electrons_per_atom": 0.7, "centre_eV": -4.89, "lower_mark_eV": -10.3, "upper_mark_eV": -2.3}, "O 2p": {"electrons_per_atom": 4.6, "centre_eV": -3.03, "lower_mark_eV": -8.0, "upper_mark_eV": -0.3}, "N 2p": {"electrons_per_atom": 2.7, "centre_eV": -7.08, "lower_mark_eV": -9.1, "upper_mark_eV": -3.0}}, "shares_within_0.3_eV_of_the_valence_band_top_percent": {"O 2p": 96, "C 2p": 2, "N 2p": 1, "H 1s": 1, "the rest": 1}, "shares_within_0.3_eV_of_the_conduction_band_bottom_percent": {"O 2p": 55, "N 2p": 37, "H 1s": 2, "C 2p": 1, "the rest": 5}, "shares_of_the_highest_filled_state_percent": {"O 2p": 95, "C 2p": 2, "H 1s": 1, "N 2p": 1, "the rest": 1}, "shares_of_the_lowest_empty_state_percent": {"O 2p": 53, "N 2p": 36, "H 1s": 3, "C 2p": 1, "the rest": 6}}, "structure": {"cell": {"a": 11.276, "b": 10.3, "c": 9.467}, "sites": [["C", "4a", 0, 0.1532, 0], ["C", "8b", 0.11, 0.124, 0.0879], ["C", "8b", 0.1171, 0.2066, 0.2217], ["C", "8b", 0.1439, 0.3491, 0.1914], ["C", "8b", 0.2094, 0.1535, 0.3243], ["H", "4a", 0, 0.1004, 0.3436], ["H", "4a", 0, 0.129, 0.7911], ["H", "4a", 0, 0.2546, 0.966], ["H", "4a", 0, 0.2582, 0.3836], ["H", "8b", 0.0917, 0.3907, 0.1058], ["H", "8b", 0.1085, 0.0208, 0.1161], ["H", "8b", 0.1291, 0.4084, 0.2852], ["H", "8b", 0.1902, 0.1406, 0.0255], ["H", "8b", 0.1917, 0.0521, 0.3499], ["H", "8b", 0.208, 0.2095, 0.4223], ["H", "8b", 0.2021, 0.3393, 0.7788], ["H", "8b", 0.2374, 0.3567, 0.1626], ["O", "4a", 0, 0.0739, 0.8762], ["O", "4a", 0, 0.1944, 0.6224], ["O", "4a", 0, 0.3728, 0.7455], ["O", "4a", 0, 0.3815, 0.5161], ["N", "4a", 0, 0.1927, 0.2997], ["N", "4a", 0, 0.3177, 0.6295]], "relaxed_in": "r²SCAN+rVV10", "starting_structure": "a measured one from the Crystallography Open Database"}, "ground_state": {"method": "r²SCAN+rVV10", "program": "our DFT code", "energy_above_hull_meV_per_atom": 210, "magnetic_order": "none"}, "notes_on_the_results": {"notes": ["What a shell has below the lowest energy that is counted, as in the 2s bands of N, O and F, is left out, so its count can be short. That limit may run through a band here, so the marks and centres of H 1s may depend on it.", "The remaining notes are on the crystal's structure and ground state.", "Its volume ends 7% smaller than in the measured structure from which it began. The calculation leaves out thermal and zero-point expansion."]}, "run_times": {"this_property": ["Our DFT code, r²SCAN+rVV10 single point with density of states (70 atoms, 48 k-points, 384-point k-mesh for the density of states): 2.1 min on 16 vCPUs (AMD EPYC)."]}}